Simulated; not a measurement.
{"formula": "LiEu2(CN2)I3", "space_group": "Fd-3m", "property": "Mössbauer parameters", "of": {"nucleus": "151Eu"}, "method": {"name": "r²SCAN", "program": "dft", "known_error": "In our tests its isomer shifts missed 26 measured ones by 1.3 mm/s on average, of a range of 14."}, "notes": ["The parameters are for atoms at rest. Velocities are for the γ ray of 21.54 keV. The coupling is eQVzz, for the ground level's tabulated quadrupole moment Q of +903 mb (Stone, IAEA, INDC(NDS)-0833, 2021).", "The isomer shift is against EuF₃, from the density at the nucleus by a straight line that is fitted to the measured shifts of 26 sites. It spreads the shifts of Eu(II) about half as widely again as they are measured. For Eu(III) it has held only in oxides and a fluoride. Beside Cl and Br, r²SCAN left that ion partly divalent, and its shift 4 mm/s too low. We haven't compared this nucleus's calculated couplings with measured ones.", "Spin–orbit coupling is left out, which can move the gradients at and beside Eu and I. In our tests it moved some heavy elements' by next to nothing, and Bi's in Bi₂Se₃ by over half.", "The gradients are those of the magnetic state, whose order, uneven filling of the orbitals or slight distortion can give a site a gradient or an asymmetry that the structure's symmetry forbids.", "The line was fitted to shifts from −13.6 to +0.8 mm/s, so one outside that range may be further off.", "The remaining notes are on the crystal's structure and ground state.", "r²SCAN can make the volume of a compound of divalent Eu 5% too small.", "r²SCAN puts europium's filled 4f states too high, so the real gap may be much wider than r²SCAN's.", "With spin–orbit coupling a gap in r²SCAN is usually too narrow, so it needn't be nearer the real one than the gap without.", "r²SCAN can choose the wrong magnetic order, or give one to a crystal that really has none."], "caution": "The crystal's structure or ground state is in some doubt; see the notes after the results.", "values": {"sites": {"Eu": {"isomer_shift_mm_per_s": -13.8, "quadrupole_coupling_mm_per_s": -8.02, "Vzz_1e21_V_per_m2": -6.38, "asymmetry": 0, "Vzz_axis": "along ⟨111⟩"}}}, "structure": {"origin_choice": 2, "cell": {"a": 15.193}, "sites": [["Li", "16c", 0, 0, 0], ["Eu", "32e", 0.283, 0.283, 0.283], ["C", "16d", 0.5, 0.5, 0.5], ["N", "32e", 0.4532, 0.4532, 0.4532], ["I", "48f", 0.3246, 0.125, 0.125]], "relaxed_in": "r²SCAN", "starting_structure": "a measured one from the Crystallography Open Database"}, "ground_state": {"method": "r²SCAN", "program": "dft", "energy_above_hull_meV_per_atom": 0, "magnetic_order": "ferromagnetic"}, "notes_on_the_results": {"notes": ["No hyperfine field is given, since in our tests at Eu and Gd its contact part was 3 to 8 times the whole measured field.", "The remaining notes are on the crystal's structure and ground state.", "The competing phase LiI in space group P6_3mc has its ions in tetrahedra, and isn't the usual form, which is rock salt.", "The ground state's band edges weren't searched for again with spin–orbit coupling, so its gap with that may be too wide."]}, "run_times": {"this_property": ["r²SCAN single point with electric field gradients (36 atoms, 4×4×4 k-mesh, spin-polarised): 59 s on 16 vCPUs (AMD EPYC)."]}}